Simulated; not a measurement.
{"formula": "CaAlF5", "space_group": "C2/c", "property": "effective masses", "method": {"name": "r²SCAN without spin–orbit coupling or phonons, as the bare bands' conductivity masses, averaged over each edge's carriers at 300 K", "program": "The DFT code and BoltzTraP2 26.3.1"}, "notes": ["A carrier's mass is the harmonic mean over directions.", "The distance to the next band is the least at one k-point, among the states within 0.1 eV of the edge.", "The remaining notes are on the crystal's structure and ground state.", "The gap of a halide in r²SCAN is typically 25 to 35% too narrow, by our tests."], "caution": "Some of these results are doubtful; see the notes after them.", "values": {"electron_mass_mₑ": 0.58, "electron_masses_by_direction_mₑ": {"along b": 0.57, "along c": 0.57, "normal to the bc plane": 0.61}, "electron_density_of_states_mass_mₑ": 0.58, "effective_density_of_conduction_states_at_300_K_per_cm3": 1.1e+19, "conduction_bottom_at": "Γ", "distance_to_the_next_conduction_band_eV": 1.58, "hole_mass_mₑ": 9.0, "hole_masses_by_direction_mₑ": {"at 10° from the normal to the bc plane": 5.6, "along b": 8.3, "at 10° from c": 28}, "hole_density_of_states_mass_mₑ": 8.7, "effective_density_of_valence_states_at_300_K_per_cm3": 6.5e+20, "valence_top_at": "Γ", "distance_to_the_next_valence_band_eV": 0.0}, "structure": {"cell": {"a": 8.721, "b": 6.31, "c": 7.324, "beta": 114.95}, "sites": [["Ca", "4e", 0, 0.4552, 0.25], ["Al", "4a", 0, 0, 0], ["F", "4e", 0, 0.0601, 0.25], ["F", "8f", 0.0125, 0.2836, 0.9725], ["F", "8f", 0.2219, 0.019, 0.6139]], "relaxed_in": "r²SCAN", "starting_structure": "a measured one from the Crystallography Open Database"}, "ground_state": {"method": "r²SCAN", "program": "dft", "energy_above_hull_meV_per_atom": 5, "magnetic_order": "none"}, "notes_on_the_results": {"on_the_method": {"known_error": "We have no test on bands as narrow as its holes', whose masses depend strongly on the functional, and whose real carriers often hop as small polarons, while in our tests the electrons' masses of 12 semiconductors were 8% off HSE06's."}}, "run_times": {"this_property": ["r²SCAN single point with band energies, 5 runs (14 atoms, 60 k-points): from 4 s (bands at 84 k-points) to 9 s (bands at 282 k-points) on 16 vCPUs, summing to 33 s.", "BoltzTraP2, band interpolation and Boltzmann transport (14 atoms, 7 bands, 479 irreducible k-points): 8 s on 4 vCPUs (Intel Xeon).", "Together these used 9.3 vCPU-minutes."]}}